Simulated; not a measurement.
{"formula": "SrPd2Cu3", "space_group": "P6/mmm", "property": "Bader charges", "method": {"name": "r²SCAN, with Bader's analysis of the density", "program": "our DFT code", "known_error": "In our tests on over 100 crystals, our DFT code's and VASP's mean charges of an element differed by 0.01 e in the median, and by about 0.3 e at most, in perchlorates, where our DFT code's match a calculation with all the electrons."}, "notes": ["A Bader charge is not an oxidation state: in a salt it's usually smaller, and in an alloy it also counts how the atoms share the space.", "Our own script averages the atoms' charges, and gives any maximum of the density on a bond between two like atoms of a non-metal or metalloid to those atoms.", "Electrons between the atoms, as in an electride, count as an atom's unless the density has a maximum there."], "values": {"mean_charges_e": {"Sr": 1.37, "Pd": -0.58, "Cu": -0.07}, "mean_basin_volumes_Å3": {"Sr": 17.4, "Pd": 18.7, "Cu": 15.2}}, "structure": {"cell": {"a": 5.256, "c": 4.203}, "sites": [["Sr", "1a", 0, 0, 0], ["Pd", "2c", "1/3", "2/3", 0], ["Cu", "3g", 0.5, 0, 0.5]], "relaxed_in": "r²SCAN", "starting_structure": "a calculated one from the Open Quantum Materials Database"}, "ground_state": {"method": "r²SCAN", "program": "our DFT code", "energy_above_hull_meV_per_atom": 28, "magnetic_order": "none"}, "run_times": {"this_property": ["Our DFT code, r²SCAN single point with Bader charges (6 atoms, 1,200 k-points): 19 s on 4 vCPUs (AMD EPYC)."]}}